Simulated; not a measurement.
{"formula": "Zr2CoCu", "space_group": "P2_1/m", "property": "altermagnetism and spin splitting", "method": {"name": "r²SCAN", "program": "dft", "known_error": "Its classing of a given order agreed with a second analysis for all 137 antiferromagnets in our tests, so it is as sure as the calculated order and structure."}, "notes": ["In the calculated order, spins are opposed in all of the Co–Co pairs at 4.11 Å and in none at 4.13 Å. The real crystal's pattern can be another.", "The remaining notes are on the crystal's structure and ground state.", "r²SCAN puts the magnetic metals Cr, Fe and Co too low in energy beside many of their compounds, so one that has been made can seem unstable, most of all where that element is among its competing phases."], "caution": "The crystal's structure or ground state is in some doubt; see the notes after the results.", "values": {"is_altermagnet": false, "largest_spin_moment_within_a_sphere_μB": 0.75}, "structure": {"cell": {"a": 5.419, "b": 4.131, "c": 6.563, "beta": 113.13}, "sites": [["Zr", "2e", 0.2125, 0.25, 0.4254], ["Zr", "2e", 0.2329, 0.25, 0.9137], ["Co", "2e", 0.6595, 0.25, 0.294], ["Cu", "2e", 0.6708, 0.25, 0.8001]], "relaxed_in": "r²SCAN", "starting_structure": "a calculated one from the Open Quantum Materials Database"}, "ground_state": {"method": "r²SCAN", "program": "dft", "energy_above_hull_meV_per_atom": 37, "magnetic_order": "antiferromagnetic"}, "notes_on_the_results": {"notes": ["It isn't an altermagnet, since a translation takes one spin's atoms to the other's, which makes the two spins' bands the same at every k-point. None of the orders that were searched is one.", "The remaining notes are on the crystal's structure and ground state.", "Only some starts reach its moments, and DFT often gives such a metal moments that the real one lacks, so this one's may not be real."]}}